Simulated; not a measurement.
{"conductor": "Cu (fcc)", "boundary": "Σ5 (210)[001] symmetric tilt boundary", "disorientation_deg": 36.9, "guest": "Al", "series": ["The resistance that guests add to the Σ5 (210)[001] symmetric tilt boundary of Cu (fcc)", "The resistance that Al adds to conductors' grain boundaries"], "method": "Landauer transmission at zero bias between two semi-infinite perfect crystals, from plane-wave PAW DFT in our DFT code, in r²SCAN, PBEsol and LAK (the meta-GGA of Lebeda, Aschebrock and Kümmel), all on one structure. The junction's potential comes from a slab of 61 atoms, with about 15 Å or more of each crystal, k-points that span 38 Å or more, a Gaussian smearing of 0.1 eV and no search for lower electronic states. Each crystal's potential comes from a bulk run of its own. The plane waves fade out smoothly around 450 eV in r²SCAN, 360 eV in PBEsol and 570 eV in LAK. The conductance per area, G, is averaged over the electrons' energies at 300 K, with the atoms at rest, and is summed over 3,050 inequivalent k-points in r²SCAN, which the program refined. With G₁ and G₂ the perfect crystals' ballistic conductances, the specific resistance is 1/G − (1/G₁ + 1/G₂)/2, a formula that takes the arriving electrons' directions to be randomised. 1 fΩ m² is 10⁻¹⁵ Ω m². Those sizes and methods are of the cell with 7.0 guests per nm². The clean boundary has the same cutoffs, in its own repeat.", "structure_found_by": "The clean boundary is flat, ordered and at 0 K. 1,082 trials on interatomic potentials, ranked by the learned potential PET-MAD, proposed its forms. r²SCAN relaxed the best in a periodic bicrystal, whose boundaries are about 12 Å apart, and this is the lowest that ended soundly, or the simplest that ties with it. It was then set between two perfect crystals at r²SCAN's lattice, which were held at the offset of that bicrystal's grains, and r²SCAN relaxed the 19 Å between them again, in a slab with about 7 Å or more of each. At 1.17 guests per nm², a learned potential proposed the guest's sites, r²SCAN relaxed 6 of them, and the lowest sound one was taken. Each denser cell starts from that site in a smaller repeat, with no new search, so it needn't be the lowest form at its coverage, and whether it would form wasn't calculated. Every cell was relaxed as a bicrystal with guests at one of its two boundaries, whose grains could part and slide, and then between perfect crystals as the clean one was. The guests are an ordered array, and not a random one. The dilute guest had no moment over 0.1 μB, so no cell has spin.", "tests": "On 15 ordered grain boundaries in 11 conductors, 25 Å of each crystal in the slab changed the resistance by at most 0.5%. Relaxing a region about 10 Å thicker around each of those boundaries changed its resistance by at most 2%. As a second code, SIESTA with TBtrans repeated 200 of our smaller ordered boundaries in PBEsol, on the same structures and by the same formula. Of those, 95 had a guest, and 183 were drawn at random. It gave no result on 2 more. Our DFT code's whole resistance differed from SIESTA's by a median 1.3%, and by at most 20%. In seven null tests, in which the guest was the host's own atom in a shaken supercell, the resistance came within 1.5% of the clean boundary's, and our margin for a real change is twice that. Without the refined run, what the guests add in the main method moved by a median 0.2% of the clean boundary's resistance, and by at most 3%, in 51 cells of 19 cases. A null test at copper's coherent twin was then 3.6% off, so without that run the margin is 7% at a boundary that reflects under a tenth.", "lab_check": "We found no usable measurement of what a known amount of an impurity adds to a boundary's resistance. On elemental metals' clean boundaries this method missed its lab check, as in earlier studies, since real polycrystals resisted up to several times as much.", "the_dilute_site": {"about": "In r²SCAN, PBEsol and RPBE, on r²SCAN's structures, scaled to each method's lattice, at a fixed length and at 0 K. A negative energy favours the boundary over the guest's lowest site in the bulk. In 20 tests, twice the area moved such an energy by about 0.04 eV on average (3 to 6% of the mean size), and by 0.2 eV at most. The lab check above isn't of these energies.", "sort": "in place of Cu", "distance_from_the_boundary's_plane_A": 0.0, "segregation_energy_eV": {"r²SCAN": -0.16, "PBEsol": -0.2, "RPBE": -0.09}}, "by_coverage": [{"guests_per_nm2": 1.17, "guests'_spacing_along_their_rows_and_between_those_A": [8.8, 9.8], "doubts": ["Some of these results are doubtful; see the notes after them."], "results": {"r²SCAN": {"specific_resistance_fOhm_m2": 0.13, "conductance_per_fOhm_m2": 1.005, "perfect_crystal's_ballistic_conductance_per_fOhm_m2": 1.16, "percent_of_channels_reflected": 13.1, "program's_estimate_of_the_k_sum's_error_in_the_conductance_percent": 0.5}, "PBEsol": {"specific_resistance_fOhm_m2": 0.127, "conductance_per_fOhm_m2": 1.011, "perfect_crystal's_ballistic_conductance_per_fOhm_m2": 1.16, "percent_of_channels_reflected": 12.8, "program's_estimate_of_the_k_sum's_error_in_the_conductance_percent": 0.5}, "LAK": {"specific_resistance_fOhm_m2": 0.136, "conductance_per_fOhm_m2": 0.9971, "perfect_crystal's_ballistic_conductance_per_fOhm_m2": 1.15, "percent_of_channels_reflected": 13.6, "program's_estimate_of_the_k_sum's_error_in_the_conductance_percent": 0.6}}, "clean_boundary's_specific_resistance_fOhm_m2": {"r²SCAN": 0.141, "PBEsol": 0.139, "LAK": 0.145}, "added_resistance_fOhm_m2": {"r²SCAN": -0.011, "PBEsol": -0.012, "LAK": -0.009}, "added_as_percent_of_the_clean": {"r²SCAN": -8, "PBEsol": -9, "LAK": -6}, "agreement": "All 3 methods with a value have it lower the resistance, by 6% to 9%.", "in_r²SCAN": {"guest's_neighbours_within_1.25_times_its_shortest_bonds_A": {"Cu": [2.63, 2.63, 2.63, 2.63, 2.63, 2.63, 2.64, 2.64, 2.67, 2.67, 2.71, 2.71]}, "widening_over_the_clean_boundary_A": 0.04, "grains'_slide_from_the_start_A": 0.0, "largest_change_in_a_distance_under_3.5_A_from_the_start_A": 0.01, "guest's_Bader_charge_e": 1.43}, "notes_on_the_results": {"doubts": ["In r²SCAN and PBEsol and LAK this cell or the clean one lacks the second, refined self-consistent run, so their difference is less sure."]}}, {"guests_per_nm2": 3.5, "guests'_spacing_along_their_rows_and_between_those_A": [4.4, 6.5], "doubts": ["Some of these results are doubtful; see the notes after them."], "results": {"r²SCAN": {"specific_resistance_fOhm_m2": 0.162, "conductance_per_fOhm_m2": 0.9743, "perfect_crystal's_ballistic_conductance_per_fOhm_m2": 1.16, "percent_of_channels_reflected": 15.8, "program's_estimate_of_the_k_sum's_error_in_the_conductance_percent": 0.4}, "PBEsol": {"specific_resistance_fOhm_m2": 0.155, "conductance_per_fOhm_m2": 0.9831, "perfect_crystal's_ballistic_conductance_per_fOhm_m2": 1.16, "percent_of_channels_reflected": 15.2, "program's_estimate_of_the_k_sum's_error_in_the_conductance_percent": 0.4}, "LAK": {"specific_resistance_fOhm_m2": 0.174, "conductance_per_fOhm_m2": 0.961, "perfect_crystal's_ballistic_conductance_per_fOhm_m2": 1.15, "percent_of_channels_reflected": 16.7, "program's_estimate_of_the_k_sum's_error_in_the_conductance_percent": 0.4}}, "clean_boundary's_specific_resistance_fOhm_m2": {"r²SCAN": 0.141, "PBEsol": 0.139, "LAK": 0.145}, "added_resistance_fOhm_m2": {"r²SCAN": 0.021, "PBEsol": 0.016, "LAK": 0.029}, "added_as_percent_of_the_clean": {"r²SCAN": 15, "PBEsol": 11, "LAK": 20}, "agreement": "All 3 methods with a value have it raise the resistance, by 11% to 20%.", "in_r²SCAN": {"guest's_neighbours_within_1.25_times_its_shortest_bonds_A": {"Cu": [2.63, 2.63, 2.64, 2.64, 2.65, 2.65, 2.66, 2.66, 2.68, 2.68, 2.71, 2.71]}, "widening_over_the_clean_boundary_A": 0.11, "grains'_slide_from_the_start_A": 0.0, "largest_change_in_a_distance_under_3.5_A_from_the_start_A": 0.09, "guest's_Bader_charge_e": 1.41}, "notes_on_the_results": {"doubts": ["In r²SCAN and PBEsol and LAK this cell or the clean one lacks the second, refined self-consistent run, so their difference is less sure."]}}, {"guests_per_nm2": 7.0, "guests'_spacing_along_their_rows_and_between_those_A": [3.6, 4.0], "doubts": ["Some of these results are doubtful; see the notes after them."], "results": {"r²SCAN": {"specific_resistance_fOhm_m2": 0.205, "conductance_per_fOhm_m2": 0.9348, "perfect_crystal's_ballistic_conductance_per_fOhm_m2": 1.16, "percent_of_channels_reflected": 19.2, "program's_estimate_of_the_k_sum's_error_in_the_conductance_percent": 0.3}, "PBEsol": {"specific_resistance_fOhm_m2": 0.192, "conductance_per_fOhm_m2": 0.9484, "perfect_crystal's_ballistic_conductance_per_fOhm_m2": 1.16, "percent_of_channels_reflected": 18.2, "program's_estimate_of_the_k_sum's_error_in_the_conductance_percent": 0.3}, "LAK": {"specific_resistance_fOhm_m2": 0.225, "conductance_per_fOhm_m2": 0.9163, "perfect_crystal's_ballistic_conductance_per_fOhm_m2": 1.15, "percent_of_channels_reflected": 20.6, "program's_estimate_of_the_k_sum's_error_in_the_conductance_percent": 0.3}}, "clean_boundary's_specific_resistance_fOhm_m2": {"r²SCAN": 0.141, "PBEsol": 0.139, "LAK": 0.145}, "added_resistance_fOhm_m2": {"r²SCAN": 0.064, "PBEsol": 0.053, "LAK": 0.08}, "added_as_percent_of_the_clean": {"r²SCAN": 45, "PBEsol": 38, "LAK": 55}, "agreement": "All 3 methods with a value have it raise the resistance, by 38% to 55%.", "in_r²SCAN": {"guest's_neighbours_within_1.25_times_its_shortest_bonds_A": {"Cu": [2.64, 2.64, 2.64, 2.64, 2.67, 2.67, 2.67, 2.67, 2.71, 2.71, 2.73, 2.73]}, "widening_over_the_clean_boundary_A": 0.23, "grains'_slide_from_the_start_A": 0.0, "largest_change_in_a_distance_under_3.5_A_from_the_start_A": 0.13, "guest's_Bader_charge_e": 1.4}, "notes_on_the_results": {"doubts": ["In r²SCAN and PBEsol and LAK this cell or the clean one lacks the second, refined self-consistent run, so their difference is less sure."]}}], "the_boundary": {"about": "In r²SCAN, for the clean boundary in the periodic bicrystal. A bond joins atoms within 3.05 Å. An atom is disturbed if its neighbours lie, as a root mean square, over a tenth of the shortest bond from their places in either grain.", "lattice_constants_A": [3.576, 3.576, 3.576], "energy_J_m2": 0.999, "excess_volume_A3_per_A2": 0.35, "repeat's_area_A2": 14.3, "the_boundary's_plane_is": "a mirror", "disturbed_atoms_per_nm2": 35.0, "net_bonds_missing_per_nm2": 21.0, "shortest_distances_A": {"bicrystal": {"Cu–Cu": 2.27}, "bulk": {"Cu–Cu": 2.53}}}, "structure_at_7.0_guests_per_nm2": {"guest's_place_among_the_atoms_between_counted_from_0": 11, "repeat_in_the_plane_A": [[3.5757, 0.0, 0.0], [-1.7878, 3.9977, 0.0]], "lower_crystal": {"fills_the_heights_below_A": 2.998, "vectors_A": [[-3.5757, 0.0, 0.0], [-1.7878, -3.9977, 0.0], [-1.7878, -1.5991, 0.7995]], "atoms_A": [["Cu", 0.892, 3.184, 6.595]]}, "atoms_between_A": [["Cu", 0.892, 1.585, 3.394], ["Cu", 0.892, 3.984, 4.199], ["Cu", -0.896, 2.382, 4.997], ["Cu", 0.892, 0.783, 5.799], ["Cu", 0.892, 3.179, 6.595], ["Cu", 2.68, 1.574, 7.403], ["Cu", -0.896, 3.975, 8.205], ["Cu", 0.892, 2.389, 8.981], ["Cu", 2.68, 0.767, 9.819], ["Cu", -0.896, 3.212, 10.677], ["Cu", 0.892, 1.633, 11.298], ["Al", 2.68, 0.081, 12.461], ["Cu", 0.892, 1.635, 13.623], ["Cu", -0.896, 3.214, 14.244], ["Cu", 2.68, 0.769, 15.103], ["Cu", 0.892, 2.391, 15.94], ["Cu", -0.896, 3.977, 16.716], ["Cu", 2.68, 1.577, 17.518], ["Cu", 0.892, 3.182, 18.326], ["Cu", 0.892, 0.786, 19.122], ["Cu", -0.896, 2.384, 19.924], ["Cu", 0.892, 3.987, 20.722], ["Cu", 0.892, 1.588, 21.527]], "upper_crystal": {"fills_the_heights_above_A": 21.923, "vectors_A": [[3.5757, 0.0, 0.0], [1.7878, 3.9977, 0.0], [1.7878, 1.5991, 0.7995]], "atoms_A": [["Cu", 0.892, 3.186, 18.326]]}}, "run_times": ["r²SCAN relaxation between two leads, in our DFT code, 2 runs (41 atoms): 29 to 49 s each on 16 vCPUs (AMD EPYC).", "r²SCAN relaxation of a bicrystal and its third vector, in our DFT code (180 atoms): 138 s on 32 vCPUs (AMD EPYC).", "r²SCAN relaxation of a bicrystal and its third vector, in our DFT code (180 atoms): 12 s on one H200.", "r²SCAN relaxation between two leads, in our DFT code (246 atoms): 34 s on one H100.", "r²SCAN transmission in our DFT code, 2 runs (122 to 366 atoms): 162 to 656 s each on one H100.", "PBEsol transmission in our DFT code, 2 runs (122 to 366 atoms): 138 to 574 s each on one H100.", "LAK transmission in our DFT code, 2 runs (122 to 366 atoms): 192 to 785 s each on one H100.", "r²SCAN transmission in our DFT code, 2 runs (61 atoms): 501 to 1,649 s each on 16 vCPUs (AMD EPYC, Intel Xeon).", "PBEsol transmission in our DFT code, 2 runs (61 atoms): 640 to 1,006 s each on 16 vCPUs (AMD EPYC, Intel Xeon).", "LAK transmission in our DFT code, 2 runs (61 atoms): 407 to 1,449 s each on 16 vCPUs (AMD EPYC).", "r²SCAN relaxation of a bicrystal and its third vector, in our DFT code, 4 runs (30 to 60 atoms): 8 to 125 s each on 16 vCPUs (AMD EPYC, Intel Xeon).", "r²SCAN relaxation between two leads, in our DFT code (82 atoms): 69 s on 32 vCPUs (AMD EPYC)."]}